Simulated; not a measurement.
{"material": "amorphous Hf₆₀Y₁₆Zr₁₆Mg₈ oxide", "nominal_atomic_percent": {"Hf": 21.13, "Mg": 2.82, "O": 64.79, "Y": 5.63, "Zr": 5.63}, "how_its_cells_were_made": "The learned potential PET-MAD-S 1.6 cooled 6 melts of about 100 atoms (starting temperature 4200 to 4500 K) at 92 to 99 K/ps, with its pressure corrected to DFT's, to 45% of their starting temperature, and then to 300 K in a few ps. VASP, in r²SCAN+rVV10 without spin, then relaxed each glass's atoms and volume at 0 K. Springs kept the hot anions from pairing. So fast a quench leaves more disorder than a real glass has, and the composition may really crystallise or unmix.", "cell": "Number 1 of 6. One cell's values scatter about the glass's.", "atoms_in_the_cell": {"Hf": 21, "Mg": 3, "O": 66, "Y": 6, "Zr": 6}, "structure": {"method": "A learned potential's quench, last relaxed in r²SCAN+rVV10 by our DFT code.", "cubic_cell_side_angstrom": 10.85, "positions_angstrom": {"Hf": [[5.27, 1.72, 9.05], [10.76, 4.18, 8.69], [2.61, 2.35, 6.21], [8.14, 6.02, 10.68], [3.84, 7.81, 7.47], [5.17, 6.19, 1.4], [8.68, 9.27, 4.82], [9.79, 8.63, 9.47], [2.07, 2.2, 9.59], [7.22, 1.86, 4.68], [2.27, 0.64, 3.13], [7.25, 6.74, 7.2], [2.11, 5.37, 6.3], [7.83, 3.49, 8.07], [0.98, 10.27, 7.13], [4.76, 4.92, 8.63], [6.0, 9.01, 9.88], [2.26, 4.0, 3.36], [10.83, 7.5, 6.38], [3.04, 7.74, 3.47], [10.27, 6.43, 2.9]], "Mg": [[5.94, 8.14, 4.49], [7.95, 8.95, 1.66], [7.97, 4.08, 2.61]], "O": [[5.81, 3.33, 7.93], [3.86, 3.27, 9.5], [5.13, 6.08, 6.98], [0.78, 8.59, 10.7], [0.8, 2.41, 2.69], [9.49, 5.33, 1.26], [1.66, 3.27, 7.88], [9.21, 2.83, 4.32], [6.59, 3.64, 4.13], [9.24, 2.67, 1.48], [7.52, 1.8, 6.67], [1.12, 7.84, 2.81], [7.21, 9.86, 6.22], [3.04, 2.32, 4.21], [7.35, 1.33, 2.65], [1.73, 0.61, 5.69], [9.43, 8.31, 3.1], [3.35, 7.33, 1.5], [6.4, 10.19, 0.7], [4.27, 5.47, 10.6], [4.12, 4.4, 2.35], [2.19, 3.14, 0.64], [9.38, 10.6, 1.43], [7.62, 1.68, 9.16], [0.98, 5.12, 2.29], [0.7, 5.22, 10.27], [3.7, 4.12, 6.32], [5.92, 2.28, 0.11], [1.16, 3.82, 5.24], [9.18, 7.85, 0.47], [2.92, 9.62, 7.6], [5.53, 0.79, 4.7], [8.86, 0.36, 4.58], [8.93, 4.34, 9.62], [0.13, 6.15, 4.83], [2.16, 7.39, 6.15], [0.13, 2.62, 10.05], [4.43, 8.52, 5.61], [10.77, 9.31, 5.58], [5.81, 10.69, 8.52], [7.99, 9.64, 9.52], [9.86, 10.39, 7.97], [9.73, 3.15, 7.27], [7.03, 9.27, 3.43], [8.92, 5.32, 3.82], [8.1, 4.92, 6.63], [0.21, 5.55, 7.22], [3.97, 8.35, 9.7], [5.01, 6.93, 3.31], [1.77, 10.62, 1.25], [6.85, 5.06, 1.25], [3.43, 9.78, 3.39], [6.73, 5.45, 9.01], [0.39, 10.71, 3.33], [2.93, 6.07, 8.29], [0.53, 8.36, 8.13], [8.8, 7.03, 8.87], [3.66, 0.96, 10.2], [6.48, 7.46, 0.32], [2.91, 5.7, 4.35], [8.87, 7.77, 6.32], [6.81, 6.72, 5.26], [3.91, 1.38, 2.05], [1.33, 0.48, 8.85], [3.94, 1.45, 7.37], [5.96, 8.15, 8.04]], "Y": [[5.29, 5.17, 4.88], [5.51, 10.84, 2.65], [4.9, 10.52, 6.41], [7.86, 1.17, 0.45], [2.3, 6.63, 10.49], [2.51, 9.96, 10.08]], "Zr": [[0.08, 3.75, 0.94], [7.96, 0.09, 7.79], [4.2, 2.97, 0.88], [9.83, 1.32, 3.02], [0.2, 9.38, 1.74], [9.8, 4.4, 5.46]]}}, "density": {"method": "The volume that VASP's r²SCAN+rVV10 gave after the learned potential's quench.", "known_error": "It was 4% from the measured density (root mean square) in 45 oxide glasses and dense films.", "g_per_cm3": 7.75}, "thermal_conductivity": {"method": "Calculated by the harmonic theory of Allen and Feldman, in r²SCAN+rVV10 without spin, by our plane-wave PAW DFT code. That relaxed the cell's atoms again at its volume, to 0.003 eV/Å, and found its force constants by perturbation theory, at 500 eV and Γ. They were interpolated to 4×4×4 wavevectors, with the long-ranged forces of the Born charges. A mode's diffusivity sums its couplings to the others by the heat flux, and we gave that sum's delta function a Gaussian's standard deviation of 1.1 meV, which is four spacings of the lower half of the modes. The modes have Bose–Einstein statistics, and the structure is frozen at every temperature. Anharmonicity, the long free paths of sound waves, any electrons' heat and a film's interfaces are left out.", "known_error": "It usually reads low, and it failed its check on films. For about 55 bulk oxide glasses at room temperature, it gave a median 0.8 of the measured value, and 0.65 to 1.1 for eight in ten. About a quarter of those were measured as diffusivities, which we multiplied by our own heat capacities. For 19 oxide and nitride films the median was 0.8 too, but that range was 0.5 to 1.6, and it predicted the changes between one laboratory's films no better than assuming none. In–Zn and In–Ga–Zn oxides read 0.45 to 0.75, and no oxide of Hf or Zr could be checked. Other temperatures are nearly unchecked, and the cold values can be much lower still, as Si₃N₄'s was at 100 K.", "at_300_k_w_per_m_k": 0.878, "along_x_y_and_z_at_300_k_w_per_m_k": [0.857, 0.938, 0.838], "by_temperature_w_per_m_k": {"100 K": 0.424, "150 K": 0.596, "200 K": 0.724, "250 K": 0.814, "300 K": 0.878, "400 K": 0.956, "500 K": 0.999, "600 K": 1.02}}, "dielectric_response": {"method": "Perturbation theory in r²SCAN+rVV10 by our DFT code, on a shifted 2×2×2 mesh, with the ions' part from the harmonic modes at Γ. One soft mode can dominate that part in a cell.", "known_error": "These weren't themselves checked against measurements. In 356 oxide cells both constants were a median 2% above those of a method in VASP, whose static constant erred by about 25% against measured oxides. That one was 1.6 to 1.8 times too high for five of nine films with much La or Zr, and only 0.4 to 0.6 of the four highest measured constants, those of Nb₂O₅, SrTa₂O₆, LaLuO₃ and a bismuth borate.", "electronic_dielectric_constant": 4.29, "static_dielectric_constant": 20.8, "mean_born_charges_e": {"Hf": 4.97, "Mg": 2.15, "O": -2.49, "Y": 3.96, "Zr": 4.93}}, "run_times": ["r²SCAN+rVV10 relaxation, perturbation theory with a field and Allen–Feldman sums in our DFT code (102 atoms): 775 s on 16 vCPUs (AMD EPYC)."]}